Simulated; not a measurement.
{"compound": "Sr(C2H12B2N)2(dme)", "formula": "C8H34B4N2O2Sr", "g_per_mol": 321.2, "ligands_with_charges_guessed_from_their_bond_lengths": {"C2H12B2N": "[BH3-][N+]([BH3-])(C)C, bound by 2 B and 4 H in the start", "dme": "COCCOC, bound by 2 O in the start"}, "crystal": "This packing is hypothetical. The start is the measured structure of Ca(C2H12B2N)2(dme) (at 193 K, Dunbar and Girolami, 2014, doi:10.1021/ic402237b; COD 4337168), with its Ca replaced by Sr. A real crystal of the compound, if there is one, may pack or join in another way, which would probably make it less volatile. As it's used here, it's in P-1 and is made of molecules, with 4 C8H34B4N2O2Sr in a primitive cell.", "method": "Plane-wave PAW DFT in VASP 6.6.1, at 520 eV, without spin–orbit coupling. rev-vdW-DF2 relaxed the crystal, with its cell and in its starting symmetry unless a mode at Γ proved clearly unstable, and the free molecule. r²SCAN-D4, r²SCAN+rVV10 and, in all but the dearest crystals, PBE0-D4 are single points on those structures. The compound is taken to stay this crystal and to evaporate whole: melting, other crystal forms, the loss of a ligand and decomposition weren't calculated, so a value doesn't show that it can be sublimed. Each molecule is in a cube that keeps it over 9 Å from its images, with a dipole correction. The crystal's k-mesh is 2×1×1 for its energies, in a primitive cell of 9.4×14.3×14.7 Å, and repeats over at least 10.5 Å for its relaxation. PBE0's exact exchange is cut off at 7 Å in both phases. No larger or smaller molecule was tried in the vapour. Its vibrations weren't calculated, so it has no vapour pressure, and the crystal's stability is untested.", "known_errors": ["In a check against measurements, rev-vdW-DF2 met our marks for enthalpies and temperatures, but missed our mark for changes between like compounds. They're mostly halides, carbonyls, cyclopentadienyls and β-diketonates, with no amide or alkoxide. Some vibrations, single points and gases' shapes were redone after its first scores.", "On 69 measured crystals the enthalpy's mean error was 13% in rev-vdW-DF2, 13% in r²SCAN-D4, 19% in r²SCAN+rVV10 and 11% in PBE0-D4, with biases of +8%, +3%, +17% and +3%. Part of that is the measurements', as two of one compound differ by 13% on average, in the 39 that have several. In rev-vdW-DF2 the change between 92 like pairs was off by 14 kJ/mol (81% of its mean size), with the right sign in 40 of the 53 changes of 10 kJ/mol or more.", "On 29, the kelvins at which a measured pressure is reached were off by 8%, 12%, 8% and 12%, in that order of methods, and the pressures by a mean 1.0, 1.6, 1.0 and 1.7 powers of ten. For the 16 metal-organics, hypothetical packings included, log10 of the calculated pressure over the measured one averaged +1.2, +1.9, +0.1 and +2.4, and 9 M(acac)3's entropies of sublimation were 12 to 20% too high, which r²SCAN+rVV10's high enthalpies offset.", "Hypothetical packings were off by 24% in 25 enthalpies and 15% in 6 temperatures, in rev-vdW-DF2. The worst temperature, ZrBr4's, was off by -44%.", "A second DFT program, our DFT code, repeated 44 early crystals' static energies on the same structures. It differed by a mean 1.5% in r²SCAN+rVV10, but was always lower in rev-vdW-DF2: by 4 to 7% for compounds with carbon, and by up to 18% for halides.", "In small crystals, 680 eV (six tested) or finer grids (five) moved the static energies by 0.6% at most. Another 3 Å on the least vacuum and the mesh's least repeat (eleven) moved them by up to 0.3%, or 2% in SbI3. A larger cell for the vibrations moved six crystals' entropies by up to 1.6%, and their lowest optical modes by up to 7%, but in 39 whose first cell had forces of over 0.04 eV/Å it moved the entropy by up to 6%, and in 17 of those a low mode by 10 to 58%. ", "For a random 30 early molecules of over 35 atoms, a longer search of the gas's shapes, from another seed, gained at most 0.6 kJ/mol (0.3% of the static energy). "], "spin": {"net_unpaired_electrons": "0", "about": "No other spin of the crystal's own molecule was calculated."}, "sublimation": [{"change": "Sr(C2H12B2N)2(dme), crystal → Sr(C2H12B2N)2(dme), gas", "static_energy_kJ_per_mol": {"rev-vdW-DF2": 129.4, "r²SCAN-D4": 109.9, "r²SCAN+rVV10": 124.9, "PBE0-D4": 110.0, "range": "19.5 kJ/mol, 16% of their mean size"}, "enthalpy_at_298_K_kJ_per_mol_guessed_as_2RT_less": {"rev-vdW-DF2": 124.4, "r²SCAN-D4": 105.0, "r²SCAN+rVV10": 120.0, "PBE0-D4": 105.0, "range": "19.4 kJ/mol, 17% of their mean size"}}], "parts_of_the_first_static_energy_kJ_per_mol": {"parting_the_rigid_molecules_in_rev-vdW-DF2": 139.9, "their_relaxing_in_the_gas_in_rev-vdW-DF2": -10.6, "the_D4_term_of_r²SCAN-D4": 61.6, "the_D4_term_of_PBE0-D4": 97.3}, "in_rev-vdW-DF2": {"mean_bonds_Å": {"relaxed_crystal": {"Sr–O": 2.554, "Sr–B": 2.915}, "gas": {"Sr–O": 2.6, "Sr–B": 2.895}}, "crystal": {"density_g_per_cm3": 1.132, "short_contacts_between_molecules_Å": {"B···H": 2.67, "H···H": 2.13, "C···B": 3.43}, "space_group": "P-1", "hall_symbol": "-P 1", "cell_Å_and_degrees": [9.442, 14.309, 14.69, 89.67, 78.602, 75.969], "fractional_sites": "Sr 0.0403 0.2455 0.8463; Sr 0.9647 0.7468 0.6926; O 0.1894 0.0748 0.8594; O 0.0232 0.1291 0.7208; O 0.9022 0.6118 0.7962; O 0.8372 0.6341 0.6208; N 0.3113 0.3666 0.7600; N 0.6970 0.2972 0.9990; N 0.6855 0.9599 0.7241; N 0.3352 0.7206 0.5776; C 0.2229 0.0420 0.9476; C 0.9927 0.1608 0.6317; C 0.1474 0.0038 0.8078; C 0.1361 0.0395 0.7121; C 0.2830 0.4673 0.7294; C 0.4753 0.3275 0.7475; C 0.5708 0.2534 0.9942; C 0.6501 0.3676 0.0801; C 0.8824 0.6239 0.8958; C 0.8720 0.6220 0.5209; C 0.7914 0.5692 0.7700; C 0.8364 0.5452 0.6671; C 0.5314 0.9701 0.7094; C 0.6978 0.0561 0.7539; C 0.4721 0.6414 0.5715; C 0.3765 0.8021 0.5239; B 0.2476 0.3040 0.6965; B 0.2382 0.3673 0.8675; B 0.7334 0.3539 0.9075; B 0.8364 0.2144 0.0139; B 0.7143 0.8868 0.8049; B 0.7994 0.9250 0.6281; B 0.2726 0.7560 0.6840; B 0.2158 0.6838 0.5338; H 0.1253 0.0240 0.9920; H 0.2522 0.1012 0.9810; H 0.3179 0.9780 0.9368; H 0.9070 0.2292 0.6441; H 0.9509 0.1068 0.5986; H 0.0948 0.1713 0.5859; H 0.0397 0.9919 0.8454; H 0.2319 0.9345 0.8019; H 0.2433 0.0516 0.6744; H 0.1044 0.9855 0.6721; H 0.3368 0.5100 0.7676; H 0.1623 0.4996 0.7437; H 0.3274 0.4675 0.6542; H 0.5289 0.3302 0.6740; H 0.4976 0.2522 0.7682; H 0.5208 0.3696 0.7917; H 0.6053 0.1995 0.9359; H 0.4744 0.3096 0.9823; H 0.5407 0.2176 0.0593; H 0.5514 0.4239 0.0713; H 0.7412 0.4021 0.0832; H 0.6256 0.3298 0.1446; H 0.3091 0.3049 0.6157; H 0.2908 0.4161 0.9128; H 0.6252 0.4180 0.8998; H 0.8053 0.1752 0.0861; H 0.2719 0.2205 0.7224; H 0.1112 0.3397 0.7052; H 0.1024 0.4017 0.8772; H 0.2646 0.2829 0.8928; H 0.8379 0.3896 0.9142; H 0.7685 0.2965 0.8389; H 0.8707 0.1555 0.9469; H 0.9412 0.2515 0.0174; H 0.7740 0.6739 0.9246; H 0.9733 0.6540 0.9091; H 0.8886 0.5538 0.9281; H 0.9920 0.5898 0.4962; H 0.8413 0.6939 0.4934; H 0.8059 0.5765 0.4975; H 0.6808 0.6212 0.7873; H 0.7863 0.5033 0.8085; H 0.9487 0.4953 0.6501; H 0.7560 0.5104 0.6439; H 0.4511 0.0009 0.7733; H 0.5169 0.8988 0.6922; H 0.5123 0.0183 0.6519; H 0.6769 0.1075 0.6991; H 0.8102 0.0508 0.7666; H 0.6155 0.0817 0.8187; H 0.5181 0.6164 0.4984; H 0.4437 0.5813 0.6119; H 0.5552 0.6676 0.6005; H 0.4598 0.8275 0.5536; H 0.2764 0.8614 0.5277; H 0.4241 0.7783 0.4508; H 0.6252 0.9170 0.8770; H 0.7740 0.9834 0.5688; H 0.3704 0.7764 0.7173; H 0.2695 0.6512 0.4541; H 0.6991 0.8078 0.7803; H 0.8432 0.8796 0.8167; H 0.9272 0.9172 0.6408; H 0.7836 0.8461 0.6035; H 0.1689 0.8282 0.6868; H 0.2276 0.6906 0.7269; H 0.1752 0.6208 0.5830; H 0.1089 0.7534 0.5327"}, "gas": {"Sr(C2H12B2N)2(dme)": {"search": "The learned potential OrbMol-v2 relaxed 16 shaken starts, with any groups turned, and no other isomer tried. DFT relaxed the shape that it has in the crystal's start, and the potential's lowest. They ended within 0.3 kJ/mol.", "ligand_atoms_at_bonding_distance": "Sr has 4 B and 8 H and 2 O", "dipole_D": 6.19, "structure_Å": "Sr -0.024 -0.193 0.164; O -1.007 2.025 -0.772; O 1.380 0.908 -1.727; N -2.103 -2.531 -1.297; N 1.856 0.587 2.953; C -1.799 2.828 0.121; C 2.163 0.038 -2.563; C -0.058 2.802 -1.515; C 0.655 1.889 -2.481; C -2.026 -3.997 -1.070; C -3.222 -2.259 -2.237; C 3.110 1.383 2.983; C 1.537 0.159 4.340; B -0.742 -2.034 -1.963; B -2.415 -1.810 0.097; B 2.094 -0.715 2.054; B 0.676 1.511 2.409; H -1.158 3.321 0.871; H -2.500 2.148 0.621; H -2.363 3.583 -0.453; H 1.513 -0.529 -3.249; H 2.690 -0.654 -1.894; H 2.899 0.628 -3.135; H 0.660 3.276 -0.819; H -0.586 3.594 -2.081; H -0.068 1.383 -3.150; H 1.359 2.482 -3.096; H -2.968 -4.355 -0.628; H -1.201 -4.206 -0.377; H -1.836 -4.511 -2.025; H -3.034 -2.766 -3.196; H -3.287 -1.177 -2.406; H -4.168 -2.614 -1.800; H 3.933 0.765 3.375; H 2.972 2.274 3.615; H 3.354 1.700 1.961; H 0.611 -0.430 4.326; H 1.395 1.045 4.978; H 2.355 -0.463 4.734; H -0.551 -2.606 -3.022; H -3.469 -2.212 0.549; H 3.014 -1.371 2.503; H 0.536 2.490 3.121; H -0.839 -0.816 -2.149; H 0.188 -2.284 -1.184; H -1.493 -2.074 0.876; H -2.482 -0.590 -0.110; H 1.053 -1.382 2.068; H 2.364 -0.342 0.904; H 0.972 1.859 1.261; H -0.371 0.847 2.408"}}}, "run_times": ["r²SCAN single point on a molecule, to choose its spin, in VASP (51 atoms): 106 s on 16 vCPUs (AMD EPYC).", "rev-vdW-DF2 relaxation of a crystal and its cell in VASP (204 atoms): 1,313 s on 32 vCPUs (AMD EPYC).", "single points on a crystal, up to r²SCAN+rVV10, in VASP (204 atoms): 406 s on 32 vCPUs (AMD EPYC).", "single points on a crystal, up to PBE0, in VASP (204 atoms): 2,162 s on 32 vCPUs (AMD EPYC).", "rev-vdW-DF2 single point on a molecule in its crystal's shape, in VASP, 2 runs (51 atoms): 127 to 185 s each on 16 vCPUs (AMD EPYC).", "a search of a molecule's shapes, with the learned potential OrbMol-v2 (51 atoms): 67 s on 8 vCPUs (AMD EPYC).", "rev-vdW-DF2 relaxation of a molecule in VASP, 2 runs (51 atoms): 379 to 773 s each on 16 vCPUs (AMD EPYC, Intel Xeon).", "single points on a molecule, up to r²SCAN+rVV10, in VASP (51 atoms): 696 s on 16 vCPUs (AMD EPYC).", "single points on a molecule, up to PBE0, in VASP (51 atoms): 410 s on 16 vCPUs (AMD EPYC)."]}